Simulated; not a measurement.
{"formula": "SrAu2In2", "space_group": "I4/mmm", "property": "electric field gradients and quadrupole couplings", "method": {"name": "r²SCAN", "program": "dft", "known_error": "These runs use's own PAW data, which differ from the ground state's."}, "notes": ["The gradients are for atoms at rest. Vzz is the tensor's principal value of largest size. A coupling is the size of eQVzz/h, for the isotope's tabulated quadrupole moment Q (Stone, IAEA, INDC(NDS)-0833, 2021).", "Spin–orbit coupling is left out, which can move the gradients at and beside Au and In. In our tests it moved some heavy elements' by next to nothing, and Bi's in Bi₂Se₃ by over half."], "caution": "Some of these results are doubtful; see the notes after them.", "structure": {"cell": {"a": 4.511, "c": 12.216}, "sites": [["Sr", "2a", 0, 0, 0], ["Au", "4e", 0, 0, 0.388], ["In", "4d", 0, 0.5, 0.25]], "relaxed_in": "r²SCAN", "starting_structure": "a calculated one from the Open Quantum Materials Database"}, "values": {"sites": {"Sr": {"Vzz_1e21_V_per_m2": 4.56, "asymmetry": 0.0, "isotope": "87Sr", "quadrupole_coupling_size_MHz": 33.6, "highest_NQR_line_MHz": 5.6}, "Au": {"Vzz_1e21_V_per_m2": -11.3, "asymmetry": 0.0, "Vzz_axis": "along c (towards a neighbouring Au)", "isotope": "197Au", "quadrupole_coupling_size_MHz": 150, "highest_NQR_line_MHz": 74.9}, "In": {"Vzz_1e21_V_per_m2": -3.83, "asymmetry": 0.0, "isotope": "115In", "quadrupole_coupling_size_MHz": 71.6, "highest_NQR_line_MHz": 11.9}}}, "ground_state": {"method": "r²SCAN", "program": "dft", "energy_above_hull_meV_per_atom": 16, "magnetic_order": "none"}, "notes_on_the_results": {"notes": ["By Löwdin's projections in the DFT code, Au's d orbitals hold 9.65 electrons, and dxy + dx²−y² − (dxz + dyz)/2 − dz² is −0.01, with z along the axis of Vzz. These counts move charge from anions to cations, so they compare only between sites with like neighbours, and to about 0.03 electron. A positive imbalance makes Vzz more positive, but uneven p orbitals, which aren't counted, often outweigh it.", "The gradient at Au is less sure than the known error says. Those of linear gold(I) were 11 to 38% too small, and those of square-planar gold(III) up to 1.9 mm/s off, most of all where the measured one is near zero.", "At Sr and In, a coarser mesh of k-points may change the gradient by up to a quarter, or by 0.04 × 10²¹ V/m² where it is small.", "The remaining notes are on the crystal's structure and ground state.", "The crystal lies 16 meV per atom above another structure of this formula, a measured one (COD 4308152) in space group Pnma."]}, "run_times": {"this_property": ["r²SCAN single point with electric field gradients (5 atoms, 3,200 k-points): 29 s on 4 vCPUs (Intel Xeon).", "r²SCAN single point with electric field gradients on a coarser k-mesh as a check (5 atoms, 1,600 k-points): 26 s on 4 vCPUs (Intel Xeon).", "r²SCAN single point (5 atoms, 800 k-points): 10 s on 4 vCPUs (AMD EPYC).", "Together these used 4.3 vCPU-minutes."]}}